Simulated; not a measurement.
{"formula": "Ti4NiN2", "space_group": "Cmcm", "property": "electric field gradients and quadrupole couplings", "method": {"name": "r²SCAN", "program": "our DFT code", "known_error": "In our tests on 74 crystals, 83 quadrupole couplings of various elements lay typically 10% from the measured ones, and within 25% four times in five, though small ones can be far off."}, "notes": ["The gradients are for atoms at rest. Vzz is the tensor's principal value of largest size. A coupling is the size of eQVzz/h, for the isotope's tabulated quadrupole moment Q (Stone, IAEA, INDC(NDS)-0833, 2021). A site's number counts its element's sites in the structure's order.", "The gradient at Ni is less sure than the known error says. In our repeats of gradients over 0.3 × 10²¹ V/m² that passed our other checks, our DFT code's and VASP's sizes differed by over a quarter at 17 of 48 sites of Ni and 12 of 44 of Ir, against 4% of all others."], "caution": "Some of these results are doubtful; see the notes after them.", "structure": {"cell": {"a": 3.026, "b": 10.145, "c": 10.732}, "sites": [["Ti", "4a", 0, 0, 0], ["Ti", "4c", 0, 0.4263, 0.25], ["Ti", "8f", 0, 0.2644, 0.6092], ["Ni", "4c", 0, 0.1111, 0.25], ["N", "8f", 0, 0.3656, 0.0601]], "relaxed_in": "r²SCAN", "starting_structure": "a calculated one from the Alexandria database"}, "values": {"sites": {"Ti1": {"Vzz_1e21_V_per_m2": 2.41, "asymmetry": 0.29, "isotope": "49Ti", "quadrupole_coupling_size_MHz": 14.4, "highest_NQR_line_MHz": 3.05}, "Ti2": {"Vzz_1e21_V_per_m2": 1.57, "asymmetry": 0.98, "isotope": "49Ti", "quadrupole_coupling_size_MHz": 9.36, "highest_NQR_line_MHz": 1.8}, "Ti3": {"Vzz_1e21_V_per_m2": -1.34, "asymmetry": 0.73, "isotope": "49Ti", "quadrupole_coupling_size_MHz": 7.99, "highest_NQR_line_MHz": 1.61}, "Ni": {"Vzz_1e21_V_per_m2": -4.71, "asymmetry": 0.66, "isotope": "61Ni", "quadrupole_coupling_size_MHz": 18.5, "highest_NQR_line_MHz": 9.88}, "N": {"Vzz_1e21_V_per_m2": 0.12, "asymmetry": 0.52, "Vzz_axis": "along a", "isotope": "14N", "quadrupole_coupling_size_MHz": 0.059, "highest_NQR_line_MHz": 0.052}}}, "ground_state": {"method": "r²SCAN", "program": "our DFT code", "energy_above_hull_meV_per_atom": 0, "magnetic_order": "none"}, "notes_on_the_results": {"notes": ["By Löwdin's projections, N's p orbital along the axis of Vzz holds 1.42 electrons, and the two across it 1.43 each on average. These counts move charge from anions to cations, so they compare only between sites with like neighbours, and to about 0.03 electron. In our tests an imbalance of under 0.2 electron followed the gradient poorly.", "At Ti1, Ti2, Ti3 and Ni, a coarser mesh of k-points may change the gradient by up to a quarter, or by 0.04 × 10²¹ V/m² where it is small.", "Where the asymmetry is near 1, Vzz's sign and axis say little."]}, "run_times": {"this_property": ["Our DFT code, r²SCAN single point with electric field gradients, 2 runs (14 atoms): 8 s (576 k-points) and 21 s (1,176 k-points) on 16 vCPUs (AMD EPYC).", "Our DFT code, r²SCAN single point (14 atoms, 576 k-points): 19 s on 16 vCPUs (AMD EPYC).", "Together these used 13 vCPU-minutes."]}}